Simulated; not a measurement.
{"formula": "CuScS2", "space_group": "P3m1", "property": "spin–orbit splittings at the band edges", "method": {"name": "r²SCAN with spin–orbit coupling", "program": "dft", "known_error": "In our tests on 11 semiconductors with no atom heavier than tellurium, r²SCAN's split-off energies were typically 5% under the measured ones (in Carrier and Wei, arXiv:cond-mat/0403409), while its gaps are usually too narrow, and its spin splittings have had only one test against measurement (Sakano et al., arXiv:1205.3005)."}, "notes": ["The bands, and so the gap, were made self-consistent with spin–orbit coupling, with no atom moved.", "The remaining notes are on the crystal's structure and ground state.", "r²SCAN puts Cu's and Ag's filled d levels too high, so such a compound's gap is typically 0.6 to 1.1 eV too narrow, and can close."], "caution": "Some of these results are doubtful; see the notes after them.", "structure": {"cell": {"a": 3.734, "c": 5.998}, "sites": [["Cu", "1a", 0, 0, 0], ["Sc", "1b", "1/3", "2/3", 0.3988], ["S", "1a", 0, 0, 0.6232], ["S", "1c", "2/3", "1/3", 0.1401]], "relaxed_in": "r²SCAN", "starting_structure": "a measured one from the Crystallography Open Database"}, "values": {"r²SCAN_gap_without_the_coupling_eV": 1.08, "r²SCAN_gap_with_the_coupling_eV": 1.07, "valence_top_at": "Γ", "conduction_bottom_at": "L", "valence_spin_splitting_meV": 0, "valence_spin_splitting_coefficient_α_eV_Å": "under 0.05", "conduction_spin_splitting_meV": 0, "conduction_spin_splitting_coefficient_α_eV_Å": 0.05}, "measured": ["The measured band gap is 1.8 eV, an indirect gap, at an unstated temperature, by optical absorption, taken here to be of the form with space group P3m1 (quoted by Scanlon and Watson, Applied Physics Letters, 2010).", "A measured gap includes the effects of vibrations and of spin–orbit coupling, which usually narrow it, and an optical one is lower again by the exciton's binding. Where the gap is indirect, a value that isn't said to be direct or indirect may be the lowest direct gap.", "Measured: band gap 2.05 eV (powder, diffuse reflection spectroscopy)."], "ground_state": {"method": "r²SCAN", "program": "dft", "energy_above_hull_meV_per_atom": 0, "magnetic_order": "none"}, "notes_on_the_results": {"notes": ["r²SCAN's gap with the coupling, 1.07 eV, is well under HSE06's with spin–orbit coupling, 1.88, which can make the spin splittings many times too large.", "Without the coupling, the valence edge at Γ has three levels within 148 meV. With it, the second pair of levels there lies 21 meV lower than the first, and the third 160 meV lower. The closest fit to one threefold level has a split-off energy of 30 meV. That doesn't count as a value, since unrelated levels can fit so small an energy by chance.", "Without the coupling, the conduction edge isn't a threefold level that lies clear of the other bands, so it gets no split-off energy.", "Spins at the valence edge: the band's two branches lie within 1 meV of each other. Near Γ they have no splitting that is linear in k, or one with a coefficient under 0.05 eV Å.", "Spins at the conduction edge: the band's two branches lie within 1 meV of each other. Near L they part by 2αk, with a linear coefficient α of 0.05 eV Å along [0 1 0] and next to nothing across it. The spins mix Rashba's pattern with Dresselhaus's. Their component along any one axis makes up at most 88% of their squared length, with each direction of k weighted by its splitting squared. The points that are equivalent to it, or nearly, have other axes, and over them all the share is 36%."]}, "run_times": {"this_property": ["r²SCAN+SOC single point with band energies (4 atoms, 144 k-points, with a search for the band edges): 67 s on 4 vCPUs (AMD EPYC)."]}}